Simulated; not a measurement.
{"formula": "C15H19CoO", "space_group": "P-1", "property": "orbital make-up of the electronic states", "method": {"name": "r²SCAN+rVV10, with Löwdin's projections of the states", "program": "our DFT code", "known_error": "In our tests on 61 crystals, our DFT code and VASP agreed within 0.05 eV on a centre and 1 point on a share nine times in ten, but another choice of orbitals often changes a share by 10 to 60% of itself, and typically moves a centre by 0.1 eV, or by 0.3 for an early metal's d and 0.7 for a metal's p."}, "notes": ["Our DFT code projects the states on free atoms' orbitals, made orthogonal by Löwdin's method, and our own script averages over energy, so counts and shares are approximate.", "A shell's centre is the mean energy of the middle 80% of its filled states, over all its element's atoms, and its marks are the means around their 10% and 90% points. Its count includes its share of the bonds, so a formally empty shell has one too.", "What a shell has below the lowest energy that is counted, as in the 2s bands of N, O and F, is left out, so its count can be short.", "Energies are from the valence-band top, and states are counted down to −12 eV. A shell may have gaps between its marks, so its centre is a mean and needn't be a level. Weight in a distant band can pull a mark far out, and the centre too.", "The shares of the highest filled and the lowest empty state are means over any states that are degenerate with them. Those within 0.3 eV can differ, since a flatter band nearby can outweigh that state.", "The rest of the states lies in shells that aren't named, such as most elements' outer s, or in no orbital, as between the atoms. Most metals' empty p shells aren't projected on, so their neighbours' counts and shares take in part of that weight.", "The remaining notes are on the crystal's structure and ground state.", "In a crystal of molecules, the gap in r²SCAN+rVV10 was typically 35 to 45% narrower than by G₀W₀ in our tests."], "values": {"filled_shells": {"Co 3d": {"electrons_per_atom": 7.7, "centre_eV": -0.71, "lower_mark_eV": -3.7, "upper_mark_eV": 0.0}, "H 1s": {"electrons_per_atom": 0.7, "centre_eV": -5.74, "lower_mark_eV": -9.3, "upper_mark_eV": -3.4}, "C 2p": {"electrons_per_atom": 2.9, "centre_eV": -5.22, "lower_mark_eV": -8.6, "upper_mark_eV": -1.7}, "O 2p": {"electrons_per_atom": 4.6, "centre_eV": -3.72, "lower_mark_eV": -7.1, "upper_mark_eV": -1.0}}, "shares_within_0.3_eV_of_the_valence_band_top_percent": {"Co 3d": 66, "C 2p": 28, "H 1s": 3, "O 2p": 2, "the rest": 2}, "shares_within_0.3_eV_of_the_conduction_band_bottom_percent": {"C 2p": 56, "O 2p": 18, "Co 3d": 16, "H 1s": 6, "the rest": 4}, "shares_of_the_highest_filled_state_percent": {"Co 3d": 83, "C 2p": 13, "O 2p": 2, "H 1s": 1, "the rest": 1}, "shares_of_the_lowest_empty_state_percent": {"C 2p": 54, "O 2p": 18, "Co 3d": 17, "H 1s": 7, "the rest": 4}}, "structure": {"cell": {"a": 7.372, "b": 8.35, "c": 11.555, "alpha": 92.63, "beta": 104.01, "gamma": 113.34}, "sites": [["Co", "2i", 0.1777, 0.3182, 0.2189], ["H", "2i", 0.0138, 0.3872, 0.8197], ["H", "2i", 0.0074, 0.1015, 0.7287], ["H", "2i", 0.0888, 0.6303, 0.338], ["H", "2i", 0.088, 0.8036, 0.5152], ["H", "2i", 0.0915, 0.1147, 0.8875], ["H", "2i", 0.1433, 0.1808, 0.4802], ["H", "2i", 0.1379, 0.3904, 0.499], ["H", "2i", 0.1549, 0.65, 0.0231], ["H", "2i", 0.1811, 0.4518, 0.7272], ["H", "2i", 0.1695, 0.8655, 0.0482], ["H", "2i", 0.2691, 0.1626, 0.8015], ["H", "2i", 0.3104, 0.4356, 0.0137], ["H", "2i", 0.3156, 0.9545, 0.2504], ["H", "2i", 0.3783, 0.8336, 0.0184], ["H", "2i", 0.3714, 0.1606, 0.0975], ["H", "2i", 0.3911, 0.6758, 0.2057], ["H", "2i", 0.419, 0.9673, 0.7342], ["H", "2i", 0.4972, 0.4473, 0.5927], ["H", "2i", 0.5169, 0.0562, 0.6128], ["C", "2i", 0.0086, 0.7514, 0.6795], ["C", "2i", 0.0387, 0.4506, 0.7407], ["C", "2i", 0.0502, 0.6316, 0.7588], ["C", "2i", 0.0495, 0.2539, 0.4531], ["C", "2i", 0.0742, 0.8866, 0.7852], ["C", "2i", 0.1162, 0.7662, 0.8639], ["C", "2i", 0.1123, 0.0753, 0.8017], ["C", "2i", 0.2094, 0.7798, 0.9948], ["C", "2i", 0.3617, 0.4247, 0.1077], ["C", "2i", 0.3916, 0.2784, 0.1519], ["C", "2i", 0.4075, 0.5531, 0.2091], ["C", "2i", 0.4593, 0.3172, 0.2821], ["C", "2i", 0.4667, 0.488, 0.3164], ["C", "2i", 0.4681, 0.0215, 0.3152], ["C", "2i", 0.4955, 0.7958, 0.6334], ["O", "2i", 0.427, 0.7422, 0.5241]], "relaxed_in": "r²SCAN+rVV10", "starting_structure": "a measured one from the Crystallography Open Database"}, "ground_state": {"method": "r²SCAN+rVV10", "program": "our DFT code", "energy_above_hull_meV_per_atom": 169, "magnetic_order": "none"}, "notes_on_the_results": {"notes": ["The remaining notes are on the crystal's structure and ground state.", "Its volume ends 5% smaller than in the measured structure from which it began. The calculation leaves out thermal and zero-point expansion."]}, "run_times": {"this_property": ["Our DFT code, r²SCAN+rVV10 single point with density of states (72 atoms, 48 k-points, 360-point k-mesh for the density of states): 5.7 min on 16 vCPUs (Intel Xeon)."]}}